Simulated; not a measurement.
{"formula": "TbAu2In", "space_group": "Fm-3m", "property": "pair of antisites", "of": {"defect": "Au and In on each other's sites", "charge": 0}, "method": {"name": "r²SCAN supercell, relaxed in a fixed cell", "program": "our DFT code", "known_error": "It wasn't checked against measurement; in our tests larger cells changed it by up to 0.52 eV, and may change it by more where the two atoms aren't neighbours or leave their sites."}, "notes": ["Two nearby atoms of unlike elements, from among Au, In and Tb, were exchanged in a supercell of 48 atoms that repeats every 9.8 Å, and all atoms were relaxed in the fixed cell.", "The values leave out spin–orbit coupling.", "The remaining notes are on the crystal's structure and ground state.", "Tb is calculated as trivalent, with its 4f electrons held in the core, so their moment and levels are left out. Its PAW file is pslibrary's, regenerated with an added f projector that was set by agreement with VASP.", "The ground state's values with spin–orbit coupling are our DFT code's without it, plus the changes that VASP finds in r²SCAN, since our DFT code can't add it with our PAW files that hold 4f electrons in the core."], "values": {"energy_to_exchange_two_nearby_atoms_eV": 1.04}, "structure": {"cell": {"a": 6.953}, "sites": [["Tb", "4a", 0, 0, 0], ["Au", "8c", 0.25, 0.25, 0.25], ["In", "4b", 0.5, 0.5, 0.5]], "relaxed_in": "r²SCAN", "starting_structure": "a measured one from the Crystallography Open Database"}, "ground_state": {"method": "r²SCAN", "program": "our DFT code", "energy_above_hull_meV_per_atom": 0, "magnetic_order_without_4f_moments": "none"}, "notes_on_the_results": {"notes": ["The cheapest pair is Au–In (3.01 Å), whose exchange takes 1.04 eV.", "The mean distance to the atoms that were nearest to each site goes from 3.01 to 3.13 Å with In on Au's site (4 Tb, 3 In and 1 Au, which end at 2.94 to 3.29 Å) and from 3.01 to 3.00 Å with Au on In's site (1 In and 7 Au).", "One Au lies 5.8 Å away, about as far as the supercell reaches, yet its bond to one Au, which is 4.9 Å from the defect, goes from 3.48 to 3.71 Å. So the distortion may be that of the defect and its copies together, and a lone one's may differ. A learned potential (PET-OMat) gave DFT its first guess, and found no other low minimum by pushing the atoms around this pair, leaving aside any in which it goes back. Further pairs were relaxed only with that potential, which puts In–Tb (3.48 Å) and Au–Tb (3.01 Å) higher, though it can misrank them."]}, "run_times": {"this_property": ["The learned potential PET-OMat, relaxations of a supercell with an antisite pair (48 atoms, 3 defect positions): 23 s on 16 vCPUs (Intel Xeon).", "Our DFT code, r²SCAN relaxation in a fixed cell, 2 runs (48 atoms, 18 k-points): 87 s (4 steps) and 1.7 min (5 steps) on 16 vCPUs (Intel Xeon).", "Our DFT code, r²SCAN single point, 2 runs (4 atoms): 5 s (6×6×6 k-mesh) and 6 s (12×12×12 k-mesh) on 4 vCPUs (Intel Xeon).", "Our DFT code, r²SCAN single point (48 atoms, 144 k-points): 7.5 min on 16 vCPUs (Intel Xeon).", "Together these used 3.0 vCPU-hours.", "Its runs, timed or not, include those on the perfect crystal."]}}